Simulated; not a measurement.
{"formula": "KSr4(BO3)3", "space_group": "Ama2", "property": "infrared spectrum", "method": {"name": "r²SCAN, from the harmonic vibrations at Γ and the Born charges", "program": "dft", "known_error": "In our tests of r²SCAN on 200 measured infrared and Raman lines of 41 crystals, half of the frequencies were within 1.6% and nine in ten within 7%, soft ones worst, but no intensity was compared with a measurement."}, "notes": ["By symmetry, the optical modes are 21A2, seen in Raman spectra alone; and 26A1 + 23B1 + 29B2, seen in both Raman and infrared spectra.", "Only a few kinds of bond are examined in naming a mode's motion, so it may also stretch others.", "The lines are at their harmonic, transverse frequencies. Stability away from Γ wasn't calculated. Intensities are areas, averaged over directions and for a mole of the formula as it's written. A relative one has the largest as 100, and is null where symmetry forbids the line. Brackets give the direction of the field that is absorbed. Only the main shares of the kinetic energy are given.", "The remaining notes are on the crystal's structure and ground state.", "The gap in r²SCAN is typically 20 to 30% too narrow, by our tests."], "structure": {"cell": {"a": 11.033, "b": 11.971, "c": 6.89}, "sites": [["K", "4b", 0.25, 0.0832, 0.0024], ["Sr", "4a", 0, 0, 0.4566], ["Sr", "4b", 0.25, 0.3544, 0.2362], ["Sr", "8c", 0.0298, 0.2851, 0.6031], ["B", "4a", 0, 0, 0.8867], ["B", "4b", 0.25, 0.1246, 0.43], ["B", "4b", 0.25, 0.3296, 0.8153], ["O", "4a", 0, 0, 0.0858], ["O", "4b", 0.25, 0.0454, 0.5723], ["O", "4b", 0.25, 0.3541, 0.6206], ["O", "8c", 0.0257, 0.4022, 0.2865], ["O", "8c", 0.1419, 0.1659, 0.3501], ["O", "8c", 0.1419, 0.3132, 0.916]], "relaxed_in": "r²SCAN", "starting_structure": "a measured one from the Crystallography Open Database"}, "values": {"infrared_active_lines": 78, "strongest_line_cm-1": 1246, "its_intensity_km_per_mol": 2809, "total_intensity_km_per_mol": 11235, "highest_polar_longitudinal_frequency_cm-1": 1341, "lines": [{"frequency_cm-1": 68, "symmetry": "B1 (∥ a)", "relative_intensity": 0, "raman_active": true, "kinetic_energy": "Sr 79%, O 19%"}, {"frequency_cm-1": 69, "symmetry": "B2 (∥ b)", "relative_intensity": 0, "raman_active": true, "kinetic_energy": "K 69%"}, {"frequency_cm-1": 78, "symmetry": "A1 (∥ c)", "relative_intensity": 0, "raman_active": true, "kinetic_energy": "K 70%, Sr 20%"}, {"frequency_cm-1": 81, "symmetry": "B2 (∥ b)", "relative_intensity": 0, "raman_active": true, "kinetic_energy": "Sr 79%"}, {"frequency_cm-1": 81, "symmetry": "B1 (∥ a)", "relative_intensity": 3, "raman_active": true, "kinetic_energy": "Sr 81%, O 17%"}, {"frequency_cm-1": 89, "symmetry": "A2", "relative_intensity": null, "raman_active": true, "kinetic_energy": "Sr 78%, O 18%"}, {"frequency_cm-1": 94, "symmetry": "A1 (∥ c)", "relative_intensity": 0, "raman_active": true, "kinetic_energy": "Sr 46%, K 42%"}, {"frequency_cm-1": 99, "symmetry": "B2 (∥ b)", "relative_intensity": 0, "raman_active": true, "kinetic_energy": "Sr 50%, K 37%"}, {"frequency_cm-1": 108, "symmetry": "A2", "relative_intensity": null, "raman_active": true, "kinetic_energy": "Sr 50%, K 45%"}, {"frequency_cm-1": 110, "symmetry": "B1 (∥ a)", "relative_intensity": 1, "raman_active": true, "kinetic_energy": "K 47%, Sr 29%, O 23%"}, {"frequency_cm-1": 120, "symmetry": "B2 (∥ b)", "relative_intensity": 0, "raman_active": true, "kinetic_energy": "Sr 80%"}, {"frequency_cm-1": 124, "symmetry": "A1 (∥ c)", "relative_intensity": 0, "raman_active": true, "kinetic_energy": "Sr 91%"}, {"frequency_cm-1": 128, "symmetry": "B1 (∥ a)", "relative_intensity": 0, "raman_active": true, "kinetic_energy": "K 37%, O 36%, Sr 25%"}, {"frequency_cm-1": 133, "symmetry": "A2", "relative_intensity": null, "raman_active": true, "kinetic_energy": "Sr 77%"}, {"frequency_cm-1": 135, "symmetry": "A1 (∥ c)", "relative_intensity": 0, "raman_active": true, "kinetic_energy": "O 40%, Sr 36%, K 19%"}, {"frequency_cm-1": 140, "symmetry": "A2", "relative_intensity": null, "raman_active": true, "kinetic_energy": "Sr 54%, O 41%"}, {"frequency_cm-1": 140, "symmetry": "A1 (∥ c)", "relative_intensity": 0, "raman_active": true, "kinetic_energy": "Sr 81%"}, {"frequency_cm-1": 141, "symmetry": "B2 (∥ b)", "relative_intensity": 7, "raman_active": true, "kinetic_energy": "O 65%, Sr 15%"}, {"frequency_cm-1": 144, "symmetry": "A2", "relative_intensity": null, "raman_active": true, "kinetic_energy": "Sr 62%, K 27%"}, {"frequency_cm-1": 148, "symmetry": "B2 (∥ b)", "relative_intensity": 0, "raman_active": true, "kinetic_energy": "O 53%, Sr 34%"}, {"frequency_cm-1": 149, "symmetry": "A1 (∥ c)", "relative_intensity": 0, "raman_active": true, "kinetic_energy": "Sr 61%, O 30%"}, {"frequency_cm-1": 152, "symmetry": "B2 (∥ b)", "relative_intensity": 2, "raman_active": true, "kinetic_energy": "Sr 53%, O 30%"}, {"frequency_cm-1": 152, "symmetry": "B1 (∥ a)", "relative_intensity": 2, "raman_active": true, "kinetic_energy": "Sr 57%, O 40%"}, {"frequency_cm-1": 156, "symmetry": "A2", "relative_intensity": null, "raman_active": true, "kinetic_energy": "Sr 70%, O 21%"}, {"frequency_cm-1": 160, "symmetry": "A1 (∥ c)", "relative_intensity": 0, "raman_active": true, "kinetic_energy": "Sr 56%, O 33%"}, {"frequency_cm-1": 160, "symmetry": "B2 (∥ b)", "relative_intensity": 0, "raman_active": true, "kinetic_energy": "Sr 63%, O 31%"}, {"frequency_cm-1": 161, "symmetry": "A2", "relative_intensity": null, "raman_active": true, "kinetic_energy": "O 67%, Sr 26%"}, {"frequency_cm-1": 162, "symmetry": "B1 (∥ a)", "relative_intensity": 8, "raman_active": true, "kinetic_energy": "O 77%, Sr 17%", "motion": "turns BO₃ groups"}, {"frequency_cm-1": 174, "symmetry": "A1 (∥ c)", "relative_intensity": 1, "raman_active": true, "kinetic_energy": "Sr 41%, O 37%"}, {"frequency_cm-1": 176, "symmetry": "B2 (∥ b)", "relative_intensity": 0, "raman_active": true, "kinetic_energy": "Sr 46%, K 31%, O 19%"}, {"frequency_cm-1": 179, "symmetry": "A1 (∥ c)", "relative_intensity": 2, "raman_active": true, "kinetic_energy": "O 41%, Sr 33%, K 19%"}, {"frequency_cm-1": 184, "symmetry": "B1 (∥ a)", "relative_intensity": 0, "raman_active": true, "kinetic_energy": "Sr 64%, O 31%"}, {"frequency_cm-1": 191, "symmetry": "B1 (∥ a)", "relative_intensity": 0, "raman_active": true, "kinetic_energy": "Sr 83%"}, {"frequency_cm-1": 196, "symmetry": "A2", "relative_intensity": null, "raman_active": true, "kinetic_energy": "O 66%, Sr 33%", "motion": "turns BO₃ groups"}, {"frequency_cm-1": 197, "symmetry": "B2 (∥ b)", "relative_intensity": 0, "raman_active": true, "kinetic_energy": "O 65%, Sr 25%"}, {"frequency_cm-1": 198, "symmetry": "B1 (∥ a)", "relative_intensity": 0, "raman_active": true, "kinetic_energy": "O 61%, Sr 35%"}, {"frequency_cm-1": 200, "symmetry": "B2 (∥ b)", "relative_intensity": 6, "raman_active": true, "kinetic_energy": "O 57%, Sr 37%"}, {"frequency_cm-1": 203, "symmetry": "A1 (∥ c)", "relative_intensity": 6, "raman_active": true, "kinetic_energy": "O 72%, Sr 19%"}, {"frequency_cm-1": 222, "symmetry": "B2 (∥ b)", "relative_intensity": 16, "raman_active": true, "kinetic_energy": "O 71%, Sr 16%", "motion": "shifts BO₃ groups"}, {"frequency_cm-1": 224, "symmetry": "B2 (∥ b)", "relative_intensity": 0, "raman_active": true, "kinetic_energy": "Sr 69%, O 28%"}, {"frequency_cm-1": 224, "symmetry": "A1 (∥ c)", "relative_intensity": 0, "raman_active": true, "kinetic_energy": "O 85%"}, {"frequency_cm-1": 224, "symmetry": "B1 (∥ a)", "relative_intensity": 2, "raman_active": true, "kinetic_energy": "O 79%", "motion": "shifts BO₃ groups"}, {"frequency_cm-1": 231, "symmetry": "A2", "relative_intensity": null, "raman_active": true, "kinetic_energy": "O 81%", "motion": "turns BO₃ groups"}, {"frequency_cm-1": 234, "symmetry": "B2 (∥ b)", "relative_intensity": 3, "raman_active": true, "kinetic_energy": "O 71%, Sr 19%", "motion": "shifts BO₃ groups"}, {"frequency_cm-1": 238, "symmetry": "B1 (∥ a)", "relative_intensity": 11, "raman_active": true, "kinetic_energy": "O 77%, Sr 17%"}, {"frequency_cm-1": 241, "symmetry": "B1 (∥ a)", "relative_intensity": 6, "raman_active": true, "kinetic_energy": "O 74%, Sr 17%", "motion": "shifts BO₃ groups"}, {"frequency_cm-1": 242, "symmetry": "A1 (∥ c)", "relative_intensity": 4, "raman_active": true, "kinetic_energy": "O 74%", "motion": "shifts BO₃ groups"}, {"frequency_cm-1": 245, "symmetry": "A2", "relative_intensity": null, "raman_active": true, "kinetic_energy": "O 81%"}, {"frequency_cm-1": 246, "symmetry": "A1 (∥ c)", "relative_intensity": 23, "raman_active": true, "kinetic_energy": "O 68%, Sr 21%", "motion": "shifts BO₃ groups"}, {"frequency_cm-1": 258, "symmetry": "A2", "relative_intensity": null, "raman_active": true, "kinetic_energy": "O 80%"}, {"frequency_cm-1": 267, "symmetry": "B2 (∥ b)", "relative_intensity": 0, "raman_active": true, "kinetic_energy": "O 75%", "motion": "shifts BO₃ groups"}, {"frequency_cm-1": 268, "symmetry": "B1 (∥ a)", "relative_intensity": 2, "raman_active": true, "kinetic_energy": "O 82%"}, {"frequency_cm-1": 272, "symmetry": "A1 (∥ c)", "relative_intensity": 2, "raman_active": true, "kinetic_energy": "O 84%"}, {"frequency_cm-1": 278, "symmetry": "A2", "relative_intensity": null, "raman_active": true, "kinetic_energy": "O 96%", "motion": "turns BO₃ groups"}, {"frequency_cm-1": 279, "symmetry": "B2 (∥ b)", "relative_intensity": 0, "raman_active": true, "kinetic_energy": "O 92%", "motion": "turns BO₃ groups"}, {"frequency_cm-1": 283, "symmetry": "B1 (∥ a)", "relative_intensity": 2, "raman_active": true, "kinetic_energy": "O 91%", "motion": "turns BO₃ groups"}, {"frequency_cm-1": 288, "symmetry": "B2 (∥ b)", "relative_intensity": 0, "raman_active": true, "kinetic_energy": "O 68%, Sr 19%", "motion": "shifts BO₃ groups"}, {"frequency_cm-1": 294, "symmetry": "A1 (∥ c)", "relative_intensity": 2, "raman_active": true, "kinetic_energy": "O 83%"}, {"frequency_cm-1": 299, "symmetry": "B2 (∥ b)", "relative_intensity": 0, "raman_active": true, "kinetic_energy": "O 88%"}, {"frequency_cm-1": 300, "symmetry": "B1 (∥ a)", "relative_intensity": 0, "raman_active": true, "kinetic_energy": "O 94%", "motion": "turns BO₃ groups"}, {"frequency_cm-1": 301, "symmetry": "A2", "relative_intensity": null, "raman_active": true, "kinetic_energy": "O 85%"}, {"frequency_cm-1": 319, "symmetry": "B1 (∥ a)", "relative_intensity": 2, "raman_active": true, "kinetic_energy": "O 93%", "motion": "turns BO₃ groups"}, {"frequency_cm-1": 339, "symmetry": "A2", "relative_intensity": null, "raman_active": true, "kinetic_energy": "O 84%"}, {"frequency_cm-1": 567, "symmetry": "B1 (∥ a)", "relative_intensity": 0, "raman_active": true, "kinetic_energy": "O 91%", "motion": "bends BO₃ groups"}, {"frequency_cm-1": 570, "symmetry": "A2", "relative_intensity": null, "raman_active": true, "kinetic_energy": "O 92%", "motion": "bends BO₃ groups"}, {"frequency_cm-1": 590, "symmetry": "B2 (∥ b)", "relative_intensity": 0, "raman_active": true, "kinetic_energy": "O 92%", "motion": "bends BO₃ groups"}, {"frequency_cm-1": 590, "symmetry": "A1 (∥ c)", "relative_intensity": 2, "raman_active": true, "kinetic_energy": "O 92%", "motion": "bends BO₃ groups"}, {"frequency_cm-1": 596, "symmetry": "B1 (∥ a)", "relative_intensity": 0, "raman_active": true, "kinetic_energy": "O 93%", "motion": "bends BO₃ groups"}, {"frequency_cm-1": 600, "symmetry": "A2", "relative_intensity": null, "raman_active": true, "kinetic_energy": "O 94%", "motion": "bends BO₃ groups"}, {"frequency_cm-1": 607, "symmetry": "A1 (∥ c)", "relative_intensity": 0, "raman_active": true, "kinetic_energy": "O 93%", "motion": "bends BO₃ groups"}, {"frequency_cm-1": 609, "symmetry": "A2", "relative_intensity": null, "raman_active": true, "kinetic_energy": "O 93%", "motion": "bends BO₃ groups"}, {"frequency_cm-1": 611, "symmetry": "B2 (∥ b)", "relative_intensity": 0, "raman_active": true, "kinetic_energy": "O 92%", "motion": "bends BO₃ groups"}, {"frequency_cm-1": 619, "symmetry": "B2 (∥ b)", "relative_intensity": 0, "raman_active": true, "kinetic_energy": "O 93%", "motion": "bends BO₃ groups"}, {"frequency_cm-1": 620, "symmetry": "A1 (∥ c)", "relative_intensity": 1, "raman_active": true, "kinetic_energy": "O 92%", "motion": "bends BO₃ groups"}, {"frequency_cm-1": 625, "symmetry": "B1 (∥ a)", "relative_intensity": 0, "raman_active": true, "kinetic_energy": "O 93%", "motion": "bends BO₃ groups"}, {"frequency_cm-1": 740, "symmetry": "B2 (∥ b)", "relative_intensity": 7, "raman_active": true, "kinetic_energy": "B 81%, O 19%", "motion": "bends BO₃ groups"}, {"frequency_cm-1": 740, "symmetry": "A1 (∥ c)", "relative_intensity": 2, "raman_active": true, "kinetic_energy": "B 81%, O 19%", "motion": "bends BO₃ groups"}, {"frequency_cm-1": 761, "symmetry": "B2 (∥ b)", "relative_intensity": 0, "raman_active": true, "kinetic_energy": "B 79%, O 21%", "motion": "bends BO₃ groups"}, {"frequency_cm-1": 762, "symmetry": "A1 (∥ c)", "relative_intensity": 1, "raman_active": true, "kinetic_energy": "B 79%, O 21%", "motion": "bends BO₃ groups"}, {"frequency_cm-1": 768, "symmetry": "B1 (∥ a)", "relative_intensity": 3, "raman_active": true, "kinetic_energy": "B 82%, O 18%", "motion": "bends BO₃ groups"}, {"frequency_cm-1": 774, "symmetry": "B2 (∥ b)", "relative_intensity": 0, "raman_active": true, "kinetic_energy": "B 81%, O 19%", "motion": "bends BO₃ groups"}, {"frequency_cm-1": 894, "symmetry": "A1 (∥ c)", "relative_intensity": 0, "raman_active": true, "kinetic_energy": "O 99%", "motion": "stretches B–O symmetrically"}, {"frequency_cm-1": 896, "symmetry": "B2 (∥ b)", "relative_intensity": 0, "raman_active": true, "kinetic_energy": "O 99%", "motion": "stretches B–O symmetrically"}, {"frequency_cm-1": 905, "symmetry": "A1 (∥ c)", "relative_intensity": 0, "raman_active": true, "kinetic_energy": "O 100%", "motion": "stretches B–O symmetrically"}, {"frequency_cm-1": 908, "symmetry": "B2 (∥ b)", "relative_intensity": 0, "raman_active": true, "kinetic_energy": "O 100%", "motion": "stretches B–O symmetrically"}, {"frequency_cm-1": 916, "symmetry": "A2", "relative_intensity": null, "raman_active": true, "kinetic_energy": "O 100%", "motion": "stretches B–O symmetrically"}, {"frequency_cm-1": 917, "symmetry": "A1 (∥ c)", "relative_intensity": 0, "raman_active": true, "kinetic_energy": "O 100%", "motion": "stretches B–O symmetrically"}, {"frequency_cm-1": 1144, "symmetry": "B1 (∥ a)", "relative_intensity": 45, "raman_active": true, "kinetic_energy": "B 76%, O 24%", "motion": "stretches B–O antisymmetrically"}, {"frequency_cm-1": 1153, "symmetry": "A2", "relative_intensity": null, "raman_active": true, "kinetic_energy": "B 76%, O 24%", "motion": "stretches B–O antisymmetrically"}, {"frequency_cm-1": 1193, "symmetry": "B1 (∥ a)", "relative_intensity": 43, "raman_active": true, "kinetic_energy": "B 76%, O 24%", "motion": "stretches B–O antisymmetrically"}, {"frequency_cm-1": 1218, "symmetry": "B1 (∥ a)", "relative_intensity": 1, "raman_active": true, "kinetic_energy": "B 75%, O 25%", "motion": "stretches B–O antisymmetrically"}, {"frequency_cm-1": 1226, "symmetry": "B2 (∥ b)", "relative_intensity": 40, "raman_active": true, "kinetic_energy": "B 74%, O 25%", "motion": "stretches B–O antisymmetrically"}, {"frequency_cm-1": 1246, "symmetry": "A1 (∥ c)", "relative_intensity": 100, "raman_active": true, "kinetic_energy": "B 74%, O 25%", "motion": "stretches B–O antisymmetrically"}, {"frequency_cm-1": 1254, "symmetry": "B2 (∥ b)", "relative_intensity": 7, "raman_active": true, "kinetic_energy": "B 74%, O 26%", "motion": "stretches B–O antisymmetrically"}, {"frequency_cm-1": 1257, "symmetry": "A2", "relative_intensity": null, "raman_active": true, "kinetic_energy": "B 73%, O 27%", "motion": "stretches B–O antisymmetrically"}, {"frequency_cm-1": 1259, "symmetry": "A1 (∥ c)", "relative_intensity": 5, "raman_active": true, "kinetic_energy": "B 74%, O 26%", "motion": "stretches B–O antisymmetrically"}, {"frequency_cm-1": 1262, "symmetry": "A2", "relative_intensity": null, "raman_active": true, "kinetic_energy": "B 73%, O 27%", "motion": "stretches B–O antisymmetrically"}, {"frequency_cm-1": 1276, "symmetry": "B2 (∥ b)", "relative_intensity": 18, "raman_active": true, "kinetic_energy": "B 74%, O 26%", "motion": "stretches B–O antisymmetrically"}, {"frequency_cm-1": 1286, "symmetry": "A1 (∥ c)", "relative_intensity": 3, "raman_active": true, "kinetic_energy": "B 74%, O 26%", "motion": "stretches B–O antisymmetrically"}]}, "ground_state": {"method": "r²SCAN", "program": "dft", "energy_above_hull_meV_per_atom": 0, "magnetic_order": "none"}, "notes_on_the_results": {"notes": ["The Born charges, as means over directions and each element's atoms, are 1.20 for K, 2.48 for Sr, 1.93 for B and −1.88 for O. A line's dipole needn't follow from the mean Born charges, since their principal values run from 0.34 to 2.76 for B and from −2.74 to −1.06 for O."]}, "run_times": {"this_property": ["r²SCAN DFPT Γ-point phonons, permittivity and Born charges with their ground state (34 atoms, 24 k-points, further k-points of its own for the field's response): 2.6 min on 16 vCPUs (Intel Xeon)."]}}